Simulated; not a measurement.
{"series": "decomposition of an adsorbed fragment, as the crystal changes (reaction: SiH₃* → SiH₂* + H*; face: (110); cover of the other sites: none; site: two bonded surface atoms; other atom's group: H)", "what_changes": "the crystal", "about": "These values are gathered from the members' own records, and the series may have further members that aren't given here. A pair of members is compared in the methods that have both. The methods disagree on it if two put it in opposite orders, each by more than any stated margin, and it's otherwise too close to tell if one is within that margin. Signs are counted likewise. A percentage is null where the mean size is within the margin. Agreement between methods doesn't show that they're right.", "quantities": [{"quantity": "the barrier from the lowest earlier minimum on the surface to the saddle, in eV", "methods_and_checks": ["Plane-wave PAW DFT on slabs in the DFT code, with no zero-point terms. A learned potential proposed the structures, r²SCAN+rVV10 converged them, and any other method is a single point on those. This sort of step missed our check against measurements. Against a barrier that we estimated from the measured lifetime of SiH₃ on Si(001) and an assumed prefactor, with zero-point terms added and the lowest of our mechanisms, r²SCAN+rVV10 was 0.34 eV too low (36% of its size). On the same structures the error was 0.34 eV (37%) in HSE06-D3(BJ), 0.53 eV (56%) in rev-vdW-DF2, 0.40 eV (43%) in RPBE. RPBE has no dispersion term, so can put a state that dispersion binds, as it does a large adsorbed molecule, far too high. The methods' agreement is therefore also counted without it."], "members": [{"member": "GaAs, at two bonded surface atoms (Ga–SiH₃ and As–H)", "r²SCAN+rVV10": 1.05, "HSE06-D3(BJ)": 1.07, "rev-vdW-DF2": 0.97, "RPBE": 1.1, "ωB97M-V": 1.33}, {"member": "GaSb, at two bonded surface atoms (Ga–SiH₃ and Sb–H)", "r²SCAN+rVV10": 1.33, "HSE06-D3(BJ)": 1.36, "rev-vdW-DF2": 1.3, "RPBE": 1.42}, {"member": "InAs, at two bonded surface atoms (In–SiH₃ and As–H)", "r²SCAN+rVV10": 1.54, "HSE06-D3(BJ)": 1.59, "rev-vdW-DF2": 1.49, "RPBE": 1.67, "ωB97M-V": 1.84}, {"member": "InP, at two bonded surface atoms (In–SiH₃ and P–H)", "r²SCAN+rVV10": 1.42, "HSE06-D3(BJ)": 1.5, "rev-vdW-DF2": 1.3, "RPBE": 1.43, "ωB97M-V": 1.97}], "agreement": {"margin": 0.03, "all methods but RPBE": {"on_each_member's_sign": {"agree": 4, "disagree": 0}, "on_each_pair's_order": {"agree": 4, "disagree": 1, "too_close_to_tell": 1}}, "all methods": {"on_each_member's_sign": {"agree": 4, "disagree": 0}, "on_each_pair's_order": {"agree": 4, "disagree": 1, "too_close_to_tell": 1}}, "HSE06-D3(BJ) against r²SCAN+rVV10": {"on_each_member's_sign": {"agree": 4, "disagree": 0}, "on_each_pair's_order": {"agree": 6, "disagree": 0}, "mean_difference": 0.045, "mean_absolute_difference_as_percent_of_the_mean_size": 3.4, "mean_absolute_difference_in_changes_between_members_as_percent_of_their_mean_size": 12.8}, "rev-vdW-DF2 against r²SCAN+rVV10": {"on_each_member's_sign": {"agree": 4, "disagree": 0}, "on_each_pair's_order": {"agree": 5, "disagree": 0, "too_close_to_tell": 1}, "mean_difference": -0.07, "mean_absolute_difference_as_percent_of_the_mean_size": 5.2, "mean_absolute_difference_in_changes_between_members_as_percent_of_their_mean_size": 19.2}, "ωB97M-V against r²SCAN+rVV10": {"on_each_member's_sign": {"agree": 3, "disagree": 0}, "on_each_pair's_order": {"agree": 2, "disagree": 1}, "mean_difference": 0.377, "mean_absolute_difference_as_percent_of_the_mean_size": 28.2, "mean_absolute_difference_in_changes_between_members_as_percent_of_their_mean_size": 55.1}, "RPBE against r²SCAN+rVV10": {"on_each_member's_sign": {"agree": 4, "disagree": 0}, "on_each_pair's_order": {"agree": 5, "disagree": 0, "too_close_to_tell": 1}, "mean_difference": 0.07, "mean_absolute_difference_as_percent_of_the_mean_size": 5.2, "mean_absolute_difference_in_changes_between_members_as_percent_of_their_mean_size": 25.6}}}, {"quantity": "the largest rise on the whole way from the reactants to the products, any desorption included, in eV", "methods_and_checks": ["Plane-wave PAW DFT on slabs in the DFT code, with no zero-point terms. A learned potential proposed the structures, r²SCAN+rVV10 converged them, and any other method is a single point on those. This sort of step missed our check against measurements. Against a barrier that we estimated from the measured lifetime of SiH₃ on Si(001) and an assumed prefactor, with zero-point terms added and the lowest of our mechanisms, r²SCAN+rVV10 was 0.34 eV too low (36% of its size). On the same structures the error was 0.34 eV (37%) in HSE06-D3(BJ), 0.53 eV (56%) in rev-vdW-DF2, 0.40 eV (43%) in RPBE. RPBE has no dispersion term, so can put a state that dispersion binds, as it does a large adsorbed molecule, far too high. The methods' agreement is therefore also counted without it."], "members": [{"member": "GaAs, at two bonded surface atoms (Ga–SiH₃ and As–H)", "r²SCAN+rVV10": 1.05, "HSE06-D3(BJ)": 1.07, "rev-vdW-DF2": 0.97, "RPBE": 1.1, "ωB97M-V": 1.33}, {"member": "GaSb, at two bonded surface atoms (Ga–SiH₃ and Sb–H)", "r²SCAN+rVV10": 1.33, "HSE06-D3(BJ)": 1.36, "rev-vdW-DF2": 1.3, "RPBE": 1.42}, {"member": "InAs, at two bonded surface atoms (In–SiH₃ and As–H)", "r²SCAN+rVV10": 1.54, "HSE06-D3(BJ)": 1.59, "rev-vdW-DF2": 1.49, "RPBE": 1.67, "ωB97M-V": 1.84}, {"member": "InP, at two bonded surface atoms (In–SiH₃ and P–H)", "r²SCAN+rVV10": 1.42, "HSE06-D3(BJ)": 1.5, "rev-vdW-DF2": 1.3, "RPBE": 1.43, "ωB97M-V": 1.97}], "agreement": {"margin": 0.03, "all methods but RPBE": {"on_each_member's_sign": {"agree": 4, "disagree": 0}, "on_each_pair's_order": {"agree": 4, "disagree": 1, "too_close_to_tell": 1}}, "all methods": {"on_each_member's_sign": {"agree": 4, "disagree": 0}, "on_each_pair's_order": {"agree": 4, "disagree": 1, "too_close_to_tell": 1}}, "HSE06-D3(BJ) against r²SCAN+rVV10": {"on_each_member's_sign": {"agree": 4, "disagree": 0}, "on_each_pair's_order": {"agree": 6, "disagree": 0}, "mean_difference": 0.045, "mean_absolute_difference_as_percent_of_the_mean_size": 3.4, "mean_absolute_difference_in_changes_between_members_as_percent_of_their_mean_size": 12.8}, "rev-vdW-DF2 against r²SCAN+rVV10": {"on_each_member's_sign": {"agree": 4, "disagree": 0}, "on_each_pair's_order": {"agree": 5, "disagree": 0, "too_close_to_tell": 1}, "mean_difference": -0.07, "mean_absolute_difference_as_percent_of_the_mean_size": 5.2, "mean_absolute_difference_in_changes_between_members_as_percent_of_their_mean_size": 19.2}, "ωB97M-V against r²SCAN+rVV10": {"on_each_member's_sign": {"agree": 3, "disagree": 0}, "on_each_pair's_order": {"agree": 2, "disagree": 1}, "mean_difference": 0.377, "mean_absolute_difference_as_percent_of_the_mean_size": 28.2, "mean_absolute_difference_in_changes_between_members_as_percent_of_their_mean_size": 55.1}, "RPBE against r²SCAN+rVV10": {"on_each_member's_sign": {"agree": 4, "disagree": 0}, "on_each_pair's_order": {"agree": 5, "disagree": 0, "too_close_to_tell": 1}, "mean_difference": 0.07, "mean_absolute_difference_as_percent_of_the_mean_size": 5.2, "mean_absolute_difference_in_changes_between_members_as_percent_of_their_mean_size": 25.6}}}, {"quantity": "the reaction energy, in eV", "methods_and_checks": ["Plane-wave PAW DFT on slabs in the DFT code, with no zero-point terms. A learned potential proposed the structures, r²SCAN+rVV10 converged them, and any other method is a single point on those. This sort of step missed our check against measurements. Against a barrier that we estimated from the measured lifetime of SiH₃ on Si(001) and an assumed prefactor, with zero-point terms added and the lowest of our mechanisms, r²SCAN+rVV10 was 0.34 eV too low (36% of its size). On the same structures the error was 0.34 eV (37%) in HSE06-D3(BJ), 0.53 eV (56%) in rev-vdW-DF2, 0.40 eV (43%) in RPBE. RPBE has no dispersion term, so can put a state that dispersion binds, as it does a large adsorbed molecule, far too high. The methods' agreement is therefore also counted without it."], "members": [{"member": "GaAs, at two bonded surface atoms (Ga–SiH₃ and As–H)", "r²SCAN+rVV10": 0.0, "HSE06-D3(BJ)": -0.02, "rev-vdW-DF2": 0.03, "RPBE": 0.13, "ωB97M-V": 0.08}, {"member": "GaSb, at two bonded surface atoms (Ga–SiH₃ and Sb–H)", "r²SCAN+rVV10": 0.19, "HSE06-D3(BJ)": 0.18, "rev-vdW-DF2": 0.2, "RPBE": 0.27}, {"member": "InAs, at two bonded surface atoms (In–SiH₃ and As–H)", "r²SCAN+rVV10": 0.22, "HSE06-D3(BJ)": 0.21, "rev-vdW-DF2": 0.23, "RPBE": 0.33, "ωB97M-V": 0.3}, {"member": "InP, at two bonded surface atoms (In–SiH₃ and P–H)", "r²SCAN+rVV10": -0.05, "HSE06-D3(BJ)": -0.05, "rev-vdW-DF2": -0.03, "RPBE": 0.09, "ωB97M-V": 0.04}], "agreement": {"margin": 0.03, "all methods but RPBE": {"on_each_member's_sign": {"agree": 2, "disagree": 1, "too_close_to_tell": 1}, "on_each_pair's_order": {"agree": 4, "disagree": 0, "too_close_to_tell": 2}}, "all methods": {"on_each_member's_sign": {"agree": 2, "disagree": 1, "too_close_to_tell": 1}, "on_each_pair's_order": {"agree": 4, "disagree": 0, "too_close_to_tell": 2}}, "HSE06-D3(BJ) against r²SCAN+rVV10": {"on_each_member's_sign": {"agree": 3, "disagree": 0, "too_close_to_tell": 1}, "on_each_pair's_order": {"agree": 4, "disagree": 0, "too_close_to_tell": 2}, "mean_difference": -0.01, "mean_absolute_difference_as_percent_of_the_mean_size": 8.7, "mean_absolute_difference_in_changes_between_members_as_percent_of_their_mean_size": 6.0}, "rev-vdW-DF2 against r²SCAN+rVV10": {"on_each_member's_sign": {"agree": 2, "disagree": 0, "too_close_to_tell": 2}, "on_each_pair's_order": {"agree": 5, "disagree": 0, "too_close_to_tell": 1}, "mean_difference": 0.0175, "mean_absolute_difference_as_percent_of_the_mean_size": 15.2, "mean_absolute_difference_in_changes_between_members_as_percent_of_their_mean_size": 7.0}, "ωB97M-V against r²SCAN+rVV10": {"on_each_member's_sign": {"agree": 1, "disagree": 1, "too_close_to_tell": 1}, "on_each_pair's_order": {"agree": 3, "disagree": 0}, "mean_difference": 0.0833, "mean_absolute_difference_as_percent_of_the_mean_size": 92.6, "mean_absolute_difference_in_changes_between_members_as_percent_of_their_mean_size": 3.7}, "RPBE against r²SCAN+rVV10": {"on_each_member's_sign": {"agree": 2, "disagree": 1, "too_close_to_tell": 1}, "on_each_pair's_order": {"agree": 5, "disagree": 0, "too_close_to_tell": 1}, "mean_difference": 0.115, "mean_absolute_difference_as_percent_of_the_mean_size": 100.0, "mean_absolute_difference_in_changes_between_members_as_percent_of_their_mean_size": 20.0}}}]}